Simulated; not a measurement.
{"formula": "RbY3F10", "space_group": "Fm-3m", "property": "dielectric response", "method": {"name": "r²SCAN perturbation theory, at 0 K", "program": "dft", "known_error": "In our tests against measurements, in r²SCAN, electronic permittivities of main-group and closed-shell compounds were typically 4% too high (65 crystals), and static ones under 20 were 4% off (85, mostly measured at room temperature)."}, "notes": ["The indices and the reflectance, at normal incidence, hold well below the gap and above the vibrations, and the polarisability is by Clausius and Mossotti's relation.", "Tensors have x along a and y in the plane of a and b, and a Born tensor is that of the atom at its site's listed position, with a row for each direction of the field. An element's sites are numbered in the structure's order.", "The listed frequencies are harmonic, at Γ and transverse, with each degenerate set given once. Stability away from Γ wasn't calculated.", "The remaining notes are on the crystal's structure and ground state.", "The gap of a halide in r²SCAN is typically 25 to 35% too narrow, by our tests."], "structure": {"cell": {"a": 11.589}, "sites": [["Rb", "8c", 0.25, 0.25, 0.25], ["Y", "24e", 0.2599, 0, 0], ["F", "32f", 0.3893, 0.3893, 0.3893], ["F", "48h", 0, 0.1655, 0.1655]], "relaxed_in": "r²SCAN", "starting_structure": "a calculated one from the Materials Cloud three-dimensional crystals database, as copied in the data set Massive Atomic Diversity"}, "values": {"static_permittivity": 8.31, "electronic_permittivity": 2.38, "ionic_permittivity": 5.93, "refractive_index": 1.54, "principal_refractive_indices": [1.543, 1.543, 1.543], "birefringence": 0.0, "reflectance_below_the_gap": 0.046, "electronic_polarisability_Å3_per_formula_unit": 14.6, "static_permittivity_tensor": [[8.31, 0, 0], [0, 8.31, 0], [0, 0, 8.31]], "electronic_permittivity_tensor": [[2.38, 0, 0], [0, 2.38, 0], [0, 0, 2.38]], "born_charges_e": [{"site": "Rb", "mean": 1.26}, {"site": "Y", "mean": 3.72, "tensor": [[3.79, 0, 0], [0, 3.69, 0], [0, 0, 3.69]]}, {"site": "F1", "mean": -1.26, "tensor": [[-1.26, 0.16, 0.16], [0.16, -1.26, 0.16], [0.16, 0.16, -1.26]]}, {"site": "F2", "mean": -1.23, "tensor": [[-0.81, 0, 0], [0, -1.44, 0.61], [0, 0.61, -1.44]]}], "infrared_active_frequencies_cm-1": [90, 174, 242, 254, 291, 346, 484], "permittivity_that_each_adds": [0.75, 2.11, 1.06, 0.06, 1.2, 0.49, 0.27], "other_optical_frequencies_cm-1": [75, 77, 115, 140, 148, 158, 167, 181, 193, 202, 225, 243, 249, 272, 276, 309, 316, 322, 346, 352, 355, 355, 371, 391, 395, 491], "highest_polar_longitudinal_frequency_cm-1": 543}, "ground_state": {"method": "r²SCAN", "program": "dft", "energy_above_hull_meV_per_atom": 0, "magnetic_order": "none"}, "notes_on_the_results": {"notes": ["Of the 5.93 that the ions add to the mean permittivity, 2.11 comes from the vibration at 174 cm⁻¹ (kinetic energy 65% F and 35% Y), 1.20 from that at 291 cm⁻¹ (74% Y and 25% F) and 1.06 from that at 242 cm⁻¹ (73% F and 25% Y). The lowest vibration that adds 0.1 or more is at 90 cm⁻¹ (82% Rb), and adds 0.75. The polar vibrations' mean frequency, weighted by what each adds and taken over inverse squares, is 172 cm⁻¹.", "The lowest optical vibration's kinetic energy is 59% Y and 41% F, and the highest one's 99% F.", "The structure's symmetry forbids piezoelectricity."]}, "run_times": {"this_property": ["r²SCAN DFPT Γ-point phonons, permittivity and Born charges with their ground state (28 atoms, 3×3×3 k-mesh, further k-points of its own for the field's response): 36 s on 16 vCPUs (AMD EPYC)."]}}